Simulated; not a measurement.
{"film": "amorphous InGaZnO₄ of low density (5.24 g/cm³)", "defect": "an oxygen vacancy", "method": "Plane-wave PAW DFT in VASP 6.6.1, with the potentials In_d, Ga_d_GW, Zn, O and H, at 450 eV, in a periodic amorphous cell of about 72 metal atoms, made self-consistent at the one k-point (¼, ¼, ¼). Each run begins with a rough one in PBEsol, which in a charged cell gives a BRMIX warning, as it starts from neutral atoms. Every run is a single point at a structure that r²SCAN relaxed in our DFT code, in a cell that a learned potential had quenched. A defect's structure is a minimum from a search about one site. It needn't be the lowest there, nor its charge the stable one. The cell has one defect for about 100 O, and a uniform background cancels any charge. Its O are matched to the perfect film's by the least movement, which also names any vacant site, and a distance from the defect is from the nearest of that site and its H. r²SCAN and LAK are meta-GGAs, and HSE06 is a screened hybrid. A quadrupole coupling, as NMR sees it, is C_Q = eQV_zz/h, where V_zz is the largest principal value in size of the electric field gradient at the nucleus, with the atoms at rest and no spin. η is that tensor's asymmetry, from 0 to 1, and near 1 the sign of C_Q means little. Q is 2.85783 for ²H, −25.58 for ¹⁷O, 772 for ¹¹⁵In, 107 for ⁷¹Ga and 122 for ⁶⁷Zn, in mb (Pyykkö, Mol. Phys. 116, 1328, 2018), the last good to 8%. The cores are frozen, so their polarisation is left out. The atoms described are any H, any hydroxyl's O, the nearest metal to any H on metal and, where electrons are trapped, the nearby metal or pair of metals whose spheres gain most s electrons in r²SCAN. Beside an H, those must also match the metals that hold the electrons in our DFT code. If that leaves no O or no metal, the most changed one is added, which is that within 4 Å whose 1s level the defect moves most, up or down. In, Ga and Zn count as bonded to O within 2.65, 2.35 and 2.5 Å, and to H within 2.45, 2.2 and 2.25, and H to O within 1.3.", "film's_making": "The film is modelled by 8 cubic, periodic and stoichiometric cells of 168 atoms, with no surface and no hydrogen of their own. A learned potential cooled each from a melt, at 10 K/ps from 1,900 to 700 K, in a swollen box that it then released, which left it less dense, with wider voids. r²SCAN relaxed the cells to zero pressure, though a cube keeps a shear stress of about 1 GPa, and aged them: it put a vacancy (neutral, and +2) or a proton at each O, or a hydride beside each metal atom, relaxed, undid that and relaxed again, and kept any form that was over 0.04 eV lower with no O–O or metal–metal bond. A wider search can still find lower ones. A sputtered or ALD film isn't made so, and its structure may differ.", "known_errors": "Against PySCF's r²SCAN with all electrons in 11 small molecules, the gradients at In, Ga and Zn were on average 10 to 12% too small with the usual potentials, and 2 to 4% with semicore ones, which free the next s and p shells. With either they were about 4% too small at O, and 3% too large at H. In four cells of amorphous InGaZnO₄, semicore potentials raised In's by 10%, Ga's by 9% and Zn's by 4%. No value here is corrected for that. In five defects' cells with the usual potentials, a cutoff of 600 eV or four k-points moved an element's in r²SCAN by under 1% on average. No larger cell was tried, and no second code has repeated a film.", "lab_check": "Against seven measured couplings of Zn, Ga and O in crystalline oxides and hydroxides, r²SCAN's median miss was 20%, which misses our bar of 15%, LAK's 20% and HSE06's 18%. r²SCAN's were 20 to 26% too small at three Ga, 43% at the one Zn, and up to 17% too large at three O. With semicore potentials, which we tried afterwards, its median miss was 18%. We found none at In or H, or in a film.", "series": "Quadrupole couplings: oxygen vacancies in amorphous InGaZnO₄ of low density (5.24 g/cm³)", "cell": {"name": "cell 7, site 102, from a later search", "atoms_with_no_defect": "In24 Ga24 Zn24 O96", "side_Å": 13.43, "film's_density_g/cm³": 5.24}, "charge": "+2", "metals_about_the_vacant_site_in_the_perfect_film": "InGaZn", "atoms_within_4_Å_of_the_defect_or_described_below,_by_their_numbers_in_this_cell,_xyz_in_Å": "the vacant site: 0.00 0.00 0.00; Zn 49: 1.24 0.91 -0.92; O 83: -0.59 1.45 -1.02; In 12: -2.16 0.74 0.13; O 115: -1.66 -0.70 1.64; Ga 40: -0.01 -1.26 2.19; O 101: 1.70 -0.68 1.99; O 80: 2.62 -0.50 -0.75; O 107: 2.05 2.35 0.21; O 93: -3.19 -0.49 -1.15; Ga 39: 3.05 -1.40 0.83; O 133: 0.13 -3.04 1.69; O 138: 2.55 1.51 -2.42; O 152: -3.12 1.98 1.37; In 1: -1.18 2.78 -2.57; Ga 29: 1.03 3.76 0.87", "about_this_form": ["The film doesn't go back once this defect is undone, so its changes include a lasting rearrangement."], "nuclei": [{"nucleus": "¹⁷O of atom 83", "is": "the most changed O within 4 Å", "neighbours_(and_how_many_O_each_metal_has)": "Zn at 1.92 Å (4 O), In at 2.07 Å (4 O), In at 2.12 Å (4 O)", "from_the_defect_Å": 1.87, "in_the_perfect_film": "In at 1.97 Å (4 O), Zn at 2.01 Å (4 O), In at 2.07 Å (5 O)", "moved_from_there_Å": 1.45, "in_the_perfect_film_in_r²SCAN": {"C_Q_MHz": -4.89, "η": 0.85}, "C_Q_MHz": {"r²SCAN": 6.32, "LAK": 5.85, "HSE06": 6.59}, "η": {"r²SCAN": 0.1, "LAK": 0.09, "HSE06": 0.12}}, {"nucleus": "¹¹⁵In of atom 12", "is": "the most changed metal within 4 Å", "neighbours": "O at 2.00, 2.06, 2.07 and 2.14 Å; nearest metal Zn at 3.34 Å", "from_the_defect_Å": 2.29, "in_the_perfect_film": "O at 2.05, 2.07, 2.11, 2.16 and 2.17 Å; nearest metal Zn at 3.04 Å", "moved_from_there_Å": 0.17, "in_the_perfect_film_in_r²SCAN": {"C_Q_MHz": 203, "η": 0.37}, "C_Q_MHz": {"r²SCAN": -263, "LAK": -259, "HSE06": -282}, "η": {"r²SCAN": 0.96, "LAK": 0.95, "HSE06": 0.95}}], "other_atoms_within_4_Å": {"columns": "the atom (and its neighbours), its distance from the defect in Å, C_Q in MHz in the perfect film in r²SCAN, the same here in r²SCAN, LAK and HSE06, and η here in r²SCAN", "rows": ["Zn 49 (4 O) 1.80 49.7 -22.3 -22.4 -23.6 0.84", "O 115 (InGa2) 2.44 4.89 6.38 5.88 6.62 0.34", "Ga 40 (4 O) 2.53 34.3 -18.6 -18.6 -19.4 0.72", "O 101 (InGa2) 2.70 5.72 4.52 4.24 4.64 0.52", "O 80 (Ga2Zn) 2.77 4.74 4.95 4.71 5.04 0.32", "O 107 (InGaZn2, was In2GaZn) 3.13 -2.03 -2.67 -2.56 -2.73 0.13", "O 93 (InGaZn) 3.43 4.97 5.60 5.02 5.84 0.44", "Ga 39 (4 O) 3.46 14.7 -17.1 -17.1 -18.0 0.63", "O 133 (Ga2Zn) 3.48 5.63 5.31 4.95 5.49 0.04", "O 138 (In2GaZn) 3.82 2.85 1.97 -1.80 2.02 0.97", "O 152 (InZn2) 3.94 5.36 5.55 5.05 5.74 0.84", "In 1 (4 O) 3.96 -350 -147 -145 -157 0.35", "Ga 29 (4 O) 4.00 19.3 25.0 24.9 25.9 0.47"]}, "run_times": ["r²SCAN ground state, with core levels and field gradients, in VASP, 2 runs (167 to 168 atoms): 525 to 739 s each on 16 vCPUs (AMD EPYC).", "LAK ground state, with core levels and field gradients, in VASP (167 atoms): 1,174 s on 16 vCPUs (AMD EPYC).", "HSE06 ground state, with core levels and field gradients, in VASP (167 atoms): 2,943 s on 16 vCPUs (AMD EPYC)."]}